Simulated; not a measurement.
{"formula": "SiC", "space_group": "P6_3mc", "property": "a dopant's or impurity's charge states, levels and formation energy", "of": {"defect": "Co on C's site", "site": ["C", "2a", 0, 0, 0.1874]}, "series": ["Guests on C's site in SiC (P6_3mc)", "Co on C's site in different crystals"], "results": {"r²SCAN": {"method": {"name": "r²SCAN supercell at one k-point, searched from several starting structures in PBEsol, corrected for its size, and set against HSE06's band edges, with the energies of the states that are stable or nearly so from a larger supercell of 184 atoms", "program": "VASP 6.6.1 for the supercells and the alignment of the band edges, and our DFT code for the host's permittivities, gap in HSE06 and competing phases, with our own scripts for the search, the relaxations and the size correction", "known_error": "As it's run here, against 45 measured levels of 3d metals on a site (19 in Si or Ge), this method was 0.21 eV off on average, or 17% of the gap (101% at worst), and mostly too high, where guessing mid-gap is 24% off. Any that it didn't find in the gap (8) count as at its edge. That missed our pass mark, since it often mistook the change from one guest to another. As it's run here, 30 levels of 3d metals were 0.19 eV from measured ones on average, or 22% of their mean depth, and mostly too high. Any that it didn't find in the gap (1) count as at its edge. The tests of the method as it's run here weren't blind: the calculation, and our rules for which values count, were refined after results on those cases had been seen, though nothing was fitted to them. With earlier builds and no larger supercell, a blind test passed our mark on 28 levels of Ti to Cu, nearly all in tetrahedral semiconductors, whose depths were 0.18 eV from measured ones on average (21% of the mean depth), though both in gaps of over 3.5 eV were 0.8 eV too high. Formation energies were checked only for 8 interstitial 3d metals in Si, and were 0.43 eV (16%) from measured ones on average, and mostly too low.", "formation_energies": "They are VASP's, all lowered by 0.02 eV, which is our DFT code's difference from it on single points at a charge of +1, each with its own elements. That is because VASP's PAW files here are lighter."}, "values": {"host_band_gap_in_HSE06_eV": 3.14, "stable_charges": [2, 1, 0, -1], "transition_levels": [{"charges": "+2/+1", "above_valence_band_eV": 0.52, "below_conduction_band_eV": 2.62}, {"charges": "+1/0", "above_valence_band_eV": 2.38, "below_conduction_band_eV": 0.76}, {"charges": "0/-1", "above_valence_band_eV": 2.6, "below_conduction_band_eV": 0.54}], "formation_energy_with_fermi_level_at_valence_band_top_eV": {"+3": 2.93, "+2": 2.86, "+1": 3.38, "0": 5.76, "-1": 8.36, "-2": 12.08}, "formation_energy_with_fermi_level_in_mid_gap_eV": 4.95, "growth_for_these_energies": {"favours_the_defect": "most", "chemical_potentials_from_elements_at_0_K_eV": {"Co": -0.4, "C": 0.0}, "in_equilibrium_with": ["solid CoSi from the Materials Project"]}, "unpaired_electrons": {"+2": 1, "+1": 0, "0": 1, "-1": 0}}, "bader_charges": {"method": "Bader's partition of r²SCAN's density in our DFT code, on VASP's structures and spins, in units of e. They are usually much smaller than formal charges.", "by_the_cell's_charge": {"+2": {"guest": -0.65, "atom_that_it_replaces": -2.89, "nearest_neighbours": [{"element": "Si", "count": 3, "mean_charge": 2.54, "in_the_perfect_crystal": 2.89}, {"element": "C", "count": 3, "mean_charge": -2.77, "in_the_perfect_crystal": -2.89}]}, "+1": {"guest": -1.12, "atom_that_it_replaces": -2.89, "nearest_neighbours": [{"element": "Si", "count": 3, "mean_charge": 2.58, "in_the_perfect_crystal": 2.89}, {"element": "C", "count": 3, "mean_charge": -2.8, "in_the_perfect_crystal": -2.89}]}, "0": {"guest": -1.04, "atom_that_it_replaces": -2.89, "nearest_neighbours": [{"element": "Si", "count": 6, "mean_charge": 2.67, "in_the_perfect_crystal": 2.89}, {"element": "C", "count": 3, "mean_charge": -2.83, "in_the_perfect_crystal": -2.89}]}, "−1": {"guest": -1.09, "atom_that_it_replaces": -2.89, "nearest_neighbours": [{"element": "Si", "count": 6, "mean_charge": 2.59, "in_the_perfect_crystal": 2.89}, {"element": "C", "count": 3, "mean_charge": -2.8, "in_the_perfect_crystal": -2.89}]}}}, "second_code": {"method": "Our DFT code repeated the stable states in r²SCAN as single points on VASP's structures and spins, with its own PAW files and its own energies of the elements. It then searched each for a lower electronic state, with the spin free and the atoms held. The structures, the band edges, any change in a larger supercell and any hydrogen-like estimate are taken from the first calculation, so those aren't checked.", "levels_above_valence_band": {"(+2/+1)": {"VASP_eV": 0.52, "dft_eV": 0.56, "difference_as_percent_of_the_gap": 1.1}, "(+1/0)": {"VASP_eV": 2.38, "dft_eV": 2.37, "difference_as_percent_of_the_gap": 0.0}, "(0/−1)": {"VASP_eV": 2.6, "dft_eV": 2.6, "difference_as_percent_of_the_gap": -0.1}}, "formation_energy_from_the_elements_in_mid_gap": {"VASP_eV": 4.58, "dft_eV": 4.56, "difference_as_percent": -0.5}, "search_by_charge": {"+2": "It found no state more than 0.05 eV lower.", "+1": "It found no state more than 0.05 eV lower.", "0": "It found no state more than 0.05 eV lower.", "−1": "It found no state more than 0.05 eV lower."}}, "g0w0": {"method": "Our DFT code ran G₀W₀ from r²SCAN, without spin–orbit coupling, on the host's own cell, with a k-mesh of 6×6×2, and on the defect's closed shells, with the supercell's 96 sites and one k-point. A closed shell's quasiparticle gives the level with the atoms held, and our own code corrects that for the cell's size, taking its charge as a point. VASP's energy of the relaxation that follows is added where an electron leaves, and subtracted where one arrives. A level that takes several electrons at once is the mean of its steps. These levels weren't converged in the cell's size or checked against measurements, and a d or f level can depend strongly on the functional from which G₀W₀ starts.", "host's_gap_eV": 3.47, "levels": {"(+2/+1)": {"r²SCAN's_level_as_percent_of_HSE06's_gap": 17, "G₀W₀'s_level_above_its_valence_band_eV": 0.57, "as_percent_of_its_gap": 16, "steps": [{"from_charge": 1, "to_charge": 2, "G₀W₀'s_level_with_the_atoms_held_eV": 0.16, "r²SCAN's_relaxation_energy_eV": 0.38, "change_in_a_larger_supercell_eV": 0.03}]}, "(+1/0)": {"r²SCAN's_level_as_percent_of_HSE06's_gap": 76, "G₀W₀'s_level_above_its_valence_band_eV": 2.48, "as_percent_of_its_gap": 72, "steps": [{"from_charge": 1, "to_charge": 0, "G₀W₀'s_level_with_the_atoms_held_eV": 3.17, "r²SCAN's_relaxation_energy_eV": 0.74, "change_in_a_larger_supercell_eV": 0.05}]}, "(0/−1)": {"r²SCAN's_level_as_percent_of_HSE06's_gap": 83, "G₀W₀'s_level_above_its_valence_band_eV": 2.65, "as_percent_of_its_gap": 76, "steps": [{"from_charge": -1, "to_charge": 0, "G₀W₀'s_level_with_the_atoms_held_eV": 1.86, "r²SCAN's_relaxation_energy_eV": 0.79}]}}}}, "HSE06": {"method": {"name": "HSE06 supercell at one k-point, with the atoms relaxed from where r²SCAN left them after a search in PBEsol, and also from where the other hybrid did, and corrected for its size, with r²SCAN's changes of energy in a larger supercell of 184 atoms", "program": "Our DFT code, after the semilocal runs in VASP 6.6.1, with our own scripts for the search, the relaxations and the size correction", "known_error": "As it's run here, against 45 measured levels of 3d metals on a site (19 in Si or Ge), this method was 0.18 eV off on average, or 16% of the gap (101% at worst), where guessing mid-gap is 24% off. Any that it didn't find in the gap (7) count as at its edge. That missed our pass mark, since it often mistook the change from one guest to another. As it's run here, 30 levels of 3d metals were 0.18 eV from measured ones on average, or 21% of their mean depth. Any that it didn't find in the gap (5) count as at its edge. The tests of the method as it's run here weren't blind: the calculation, and our rules for which values count, were refined after results on those cases had been seen, though nothing was fitted to them."}, "values": {"host_band_gap_eV": 3.14, "stable_charges": [2, 1, 0, -1], "transition_levels": [{"charges": "+2/+1", "above_valence_band_eV": 0.75, "below_conduction_band_eV": 2.39}, {"charges": "+1/0", "above_valence_band_eV": 2.28, "below_conduction_band_eV": 0.85}, {"charges": "0/-1", "above_valence_band_eV": 2.49, "below_conduction_band_eV": 0.65}], "capture_of_a_carrier": {"charge_before": 0, "captures": "hole", "zero_phonon_line_eV": 2.28, "relaxation_energy_eV": 0.58, "mean_phonon_energy_meV": 59, "huang_rhys_factor": 9.9, "classical_barrier_to_nonradiative_capture_eV": 1.25, "emission_peak_if_radiative_eV": 1.7, "emission_width_at_300_K_eV": 0.48}}}, "DD-RSH-CAM": {"method": {"name": "DD-RSH-CAM supercell at one k-point, with the atoms relaxed from where r²SCAN left them after a search in PBEsol, and also from where the other hybrid did, and corrected for its size, with r²SCAN's changes of energy in a larger supercell of 184 atoms", "program": "Our DFT code, after the semilocal runs in VASP 6.6.1, with our own scripts for the search, the relaxations and the size correction", "known_error": "As it's run here, against 42 measured levels of 3d metals on a site (19 in Si or Ge), this method was 0.23 eV off on average, or 19% of the gap (89% at worst), where guessing mid-gap is 24% off. Any that it didn't find in the gap (7) count as at its edge. That missed our pass mark, since it often mistook the change from one guest to another. It gave no value for 3 more. As it's run here, 27 levels of 3d metals were 0.44 eV from measured ones on average, or 51% of their mean depth. We count that as a miss. Any that it didn't find in the gap (7) count as at its edge. It gave no value for 3 more, which may be the harder ones. The tests of the method as it's run here weren't blind: the calculation, and our rules for which values count, were refined after results on those cases had been seen, though nothing was fitted to them."}, "values": {"host_band_gap_eV": 3.34, "stable_charges": [3, 2, 1, 0, -1], "further_charges_may_be_stable": true, "transition_levels": [{"charges": "+3/+2", "above_valence_band_eV": 0.66, "below_conduction_band_eV": 2.68}, {"charges": "+2/+1", "above_valence_band_eV": 1.55, "below_conduction_band_eV": 1.78}, {"charges": "+1/0", "above_valence_band_eV": 2.54, "below_conduction_band_eV": 0.8}, {"charges": "0/-1", "above_valence_band_eV": 2.66, "below_conduction_band_eV": 0.67}]}}}, "formation_energy_from_the_elements_in_mid_gap": {"about": "The guest comes from its element at 0 K, and any atom that it replaces returns to its own, so no compound limits their chemical potentials. The Fermi level is in the middle of HSE06's gap, and each method has its own lowest charge there. The elements have r²SCAN's structures and magnetic orders in each method, but for weak moments and moves worth under 0.05 eV, and any change that r²SCAN found in a larger supercell is added in each. Unless it's noted otherwise, the r²SCAN and rev-vdW-DF2 values are VASP's, shifted by our DFT code's difference from it on single points in r²SCAN. The HSE06 value comes from the same code and supercells as its levels, with no dispersion forces. The rev-vdW-DF2 value comes from single points in VASP on r²SCAN's structures and spins, at each charge within 0.5 eV of the lowest in r²SCAN. HSE06's and rev-vdW-DF2's formation energies haven't been checked against measurements. HSE06's value rests on elemental Co, and a hybrid is poorly suited to a magnetic metal.", "r²SCAN": {"program": "VASP, shifted towards our DFT code", "charge": 1, "energy_eV": 4.56}, "HSE06": {"program": "our DFT code", "charge": 1, "energy_eV": 4.61, "by_charge_with_fermi_level_at_valence_band_top_eV": {"+2": 2.29, "+1": 3.04, "0": 5.32, "−1": 7.81}}, "rev-vdW-DF2": {"program": "VASP, shifted towards our DFT code", "charge": 1, "energy_eV": 4.19}, "agreement": {"on_the_sign": "they agree", "spread_eV": 0.42, "spread_as_percent_of_the_mean_size": 9}}, "explaining_quantities": {"about": "These are for the first supercell, and the charges that came out stable, except those whose energy is only an estimate. Each functional relaxes from the last one's structure, and stops once it's predicted to gain under 8 meV more (16 in r²SCAN, after its first step), so distances may be a few hundredths of an Å off its own minimum, or still the last one's. One k-point can split bonds that should be equal, by as much as 6% for a soft centre in a narrow gap, and so a splitting of that size doesn't show a real distortion. A guest's move off its site may be false too. Orbitals are Kohn–Sham ones at the supercell's one k-point, which misses the band edges, and count from that functional's own valence-band top with no correction for the cell's charge, so they aren't transition levels. The nearest atoms needn't all be bonded.", "host_band_edges_on_r²SCAN's_structure_with_the_mean_potentials_aligned": {"r²SCAN": {"valence_band_top_eV": 0.0, "conduction_band_bottom_eV": 2.61}, "HSE06": {"valence_band_top_eV": -0.48, "conduction_band_bottom_eV": 2.66}}, "host_static_permittivity_in_r²SCAN_principal_values": [9.8, 9.8, 10.4], "r²SCAN": {"moments_and_shares": "within VASP's atomic spheres", "nearest_atoms_of_the_replaced_atom_Å": {"Si": [1.89, 1.89, 1.89, 1.89]}, "by_charge": {"+2": {"nearest_atoms_Å": {"C": [2.1, 2.14, 2.14], "Si": [2.13, 2.13, 2.16, 2.56, 2.57, 2.6]}, "guest_off_its_site_Å": 1.37, "largest_move_of_a_host_atom_Å": 0.28, "the_cell's_moment_μB": 1, "moment_on_the_guest_μB": 0.92, "highest_filled_orbital": {"eV": -0.01, "percent_on_the_guest": 71}, "lowest_empty_orbital": {"eV": 0.8, "percent_on_the_guest": 80}}, "+1": {"nearest_atoms_Å": {"Si": [2.06, 2.06, 2.07], "C": [2.21, 2.21, 2.21]}, "guest_off_its_site_Å": 1.2, "largest_move_of_a_host_atom_Å": 0.2, "the_cell's_moment_μB": 0, "highest_filled_orbital": {"eV": 0.24, "percent_on_the_guest": 76}, "lowest_empty_orbital": {"eV": 2.61, "percent_on_the_guest": 32}}, "0": {"nearest_atoms_Å": {"C": [2.07, 2.07, 2.09], "Si": [2.09, 2.09, 2.1, 2.4, 2.41, 2.42]}, "guest_off_its_site_Å": 1.61, "largest_move_of_a_host_atom_Å": 0.1, "the_cell's_moment_μB": 1, "moment_on_the_guest_μB": 0.03, "highest_filled_orbital": {"eV": 1.57, "percent_on_the_guest": 14}, "lowest_empty_orbital": {"eV": 2.64, "percent_on_the_guest": 14}}, "-1": {"nearest_atoms_Å": {"C": [2.05, 2.09, 2.09], "Si": [2.09, 2.1, 2.1, 2.4, 2.4, 2.41]}, "guest_off_its_site_Å": 1.61, "largest_move_of_a_host_atom_Å": 0.49, "the_cell's_moment_μB": 0, "highest_filled_orbital": {"eV": 1.34, "percent_on_the_guest": 28}, "lowest_empty_orbital": {"eV": 2.99, "percent_on_the_guest": 9}}}}, "HSE06": {"moments_and_shares": "Hirshfeld's and Voronoi's, in our DFT code", "nearest_atoms_of_the_replaced_atom_Å": {"Si": [1.89, 1.89, 1.89, 1.89]}, "by_charge": {"+2": {"nearest_atoms_Å": {"C": [2.08, 2.13, 2.14], "Si": [2.14, 2.14, 2.17, 2.56, 2.57]}, "guest_off_its_site_Å": 1.37, "largest_move_of_a_host_atom_Å": 0.3, "the_cell's_moment_μB": 1, "moment_on_the_guest_μB": 1.02, "highest_filled_orbital": {"eV": -0.26, "percent_on_the_guest": 30}, "lowest_empty_orbital": {"eV": 2.35, "percent_on_the_guest": 53}}, "+1": {"nearest_atoms_Å": {"Si": [2.07, 2.07, 2.08], "C": [2.19, 2.19, 2.2]}, "guest_off_its_site_Å": 1.22, "largest_move_of_a_host_atom_Å": 0.2, "the_cell's_moment_μB": 0, "highest_filled_orbital": {"eV": -0.04, "percent_on_the_guest": 44}, "lowest_empty_orbital": {"eV": 3.23, "percent_on_the_guest": 13}}, "0": {"nearest_atoms_Å": {"C": [2.06, 2.06, 2.08], "Si": [2.08, 2.09, 2.09, 2.41, 2.42, 2.42]}, "guest_off_its_site_Å": 1.6, "largest_move_of_a_host_atom_Å": 0.09, "the_cell's_moment_μB": 1, "moment_on_the_guest_μB": 0.0, "highest_filled_orbital": {"eV": 1.77, "percent_on_the_guest": 7}, "lowest_empty_orbital": {"eV": 3.13, "percent_on_the_guest": 6}}, "-1": {"nearest_atoms_Å": {"C": [2.04, 2.09, 2.09], "Si": [2.09, 2.09, 2.09, 2.41, 2.41, 2.42]}, "guest_off_its_site_Å": 1.6, "largest_move_of_a_host_atom_Å": 0.5, "the_cell's_moment_μB": 0, "highest_filled_orbital": {"eV": 1.36, "percent_on_the_guest": 11}, "lowest_empty_orbital": {"eV": 3.53, "percent_on_the_guest": 2}}}}, "DD-RSH-CAM": {"moments_and_shares": "Hirshfeld's and Voronoi's, in our DFT code", "nearest_atoms_of_the_replaced_atom_Å": {"Si": [1.89, 1.89, 1.89, 1.89]}, "by_charge": {"+3": {"nearest_atoms_Å": {"C": [2.05, 2.11, 2.11], "Si": [2.23, 2.23, 2.25, 2.55, 2.55]}, "guest_off_its_site_Å": 1.43, "largest_move_of_a_host_atom_Å": 0.38, "the_cell's_moment_μB": 2, "moment_on_the_guest_μB": 1.99, "highest_filled_orbital": {"eV": -0.36, "percent_on_the_guest": 0}, "lowest_empty_orbital": {"eV": 2.79, "percent_on_the_guest": 17}}, "+2": {"nearest_atoms_Å": {"Si": [2.15, 2.16, 2.16, 2.63], "C": [2.16, 2.19, 2.24]}, "guest_off_its_site_Å": 1.21, "largest_move_of_a_host_atom_Å": 0.36, "the_cell's_moment_μB": 1, "moment_on_the_guest_μB": 1.65, "highest_filled_orbital": {"eV": 0.34, "percent_on_the_guest": 34}, "lowest_empty_orbital": {"eV": 3.09, "percent_on_the_guest": 29}}, "+1": {"nearest_atoms_Å": {"Si": [2.09, 2.09, 2.1], "C": [2.23, 2.23, 2.24]}, "guest_off_its_site_Å": 1.15, "largest_move_of_a_host_atom_Å": 0.25, "the_cell's_moment_μB": 0, "moment_on_the_guest_μB": 1.23, "highest_filled_orbital": {"eV": 0.71, "percent_on_the_guest": 35}, "lowest_empty_orbital": {"eV": 3.26, "percent_on_the_guest": 10}}, "0": {"nearest_atoms_Å": {"C": [2.09, 2.09, 2.1], "Si": [2.1, 2.1, 2.1, 2.46, 2.47, 2.47]}, "guest_off_its_site_Å": 1.54, "largest_move_of_a_host_atom_Å": 0.11, "the_cell's_moment_μB": 1, "moment_on_the_guest_μB": -0.97, "highest_filled_orbital": {"eV": 1.86, "percent_on_the_guest": 7}, "lowest_empty_orbital": {"eV": 3.48, "percent_on_the_guest": 6}}, "-1": {"nearest_atoms_Å": {"C": [2.05, 2.11, 2.11], "Si": [2.1, 2.11, 2.11, 2.42, 2.43, 2.47]}, "guest_off_its_site_Å": 1.57, "largest_move_of_a_host_atom_Å": 0.52, "the_cell's_moment_μB": 0, "moment_on_the_guest_μB": 0.97, "highest_filled_orbital": {"eV": 1.4, "percent_on_the_guest": 8}, "lowest_empty_orbital": {"eV": 3.72, "percent_on_the_guest": 2}}}}}, "structure": {"host": {"relaxed_in": "r²SCAN", "relaxed_by": "our DFT code", "cell": {"a": 3.078, "c": 10.077}, "sites": [["Si", "2a", 0, 0, 0], ["Si", "2b", "1/3", "2/3", 0.2501], ["C", "2a", 0, 0, 0.1874], ["C", "2b", "1/3", "2/3", 0.4381]], "starting_structure": "a calculated one from the Alexandria database"}, "defect_in_r²SCAN": {"supercell_vectors_Å": [[0.0, 0.0, 10.077], [9.233, 5.331, 0.0], [0.0, 10.662, 0.0]], "the_16_nearest_atoms_from_the_guest_by_charge_Å": {"+2": [["C", 0.43, 0.26, -2.04], ["Si", -1.16, 1.29, 1.23], ["Si", 0.54, -1.65, 1.24], ["C", 1.98, -0.62, 0.49], ["C", 0.45, 2.04, 0.49], ["Si", -1.19, -0.68, -1.66], ["Si", 2.02, -0.66, -1.43], ["Si", 0.43, 2.09, -1.43], ["Si", 2.01, 1.17, 1.16], ["Si", -2.75, -1.58, 1.15], ["C", 0.43, -3.33, 0.49], ["C", -1.13, -2.46, -2.07], ["C", -2.68, 2.05, 0.49], ["C", -2.7, 0.26, -2.07], ["C", -1.13, 1.16, 3.06], ["C", 0.44, -1.55, 3.07]], "+1": [["Si", -1.05, 1.37, 1.13], ["Si", 0.66, -1.6, 1.13], ["Si", -1.06, -0.61, -1.68], ["C", 2.1, -0.55, 0.39], ["C", 0.57, 0.33, -2.11], ["C", 0.57, 2.1, 0.39], ["Si", 2.12, -0.59, -1.51], ["Si", 0.55, 2.13, -1.51], ["Si", 2.12, 1.23, 1.06], ["Si", -2.47, -1.42, 0.99], ["C", 0.57, -3.29, 0.4], ["C", -2.56, 2.14, 0.4], ["C", -1.0, -2.38, -2.16], ["C", -2.56, 0.33, -2.16], ["C", -1.0, 1.24, 2.97], ["C", 0.58, -1.49, 2.98]], "0": [["C", 1.86, -0.75, 0.52], ["C", 0.27, 1.99, 0.52], ["C", 0.28, 0.16, -2.06], ["Si", 0.3, -1.7, 1.19], ["Si", -1.32, 1.11, 1.19], ["Si", -1.31, -0.76, -1.45], ["Si", 1.8, 1.04, 1.19], ["Si", 1.81, -0.78, -1.4], ["Si", 0.23, 1.96, -1.4], ["C", 0.22, -3.44, 0.53], ["C", -2.87, 1.91, 0.53], ["C", 0.22, -1.66, 3.06], ["C", -1.33, 1.02, 3.06], ["C", -1.32, -2.54, -2.0], ["C", -2.86, 0.13, -2.0], ["Si", -2.93, -1.69, 1.19]], "-1": [["C", 0.36, 0.21, -2.01], ["C", 1.88, -0.75, 0.54], ["Si", -1.6, -0.92, -0.99], ["C", 0.29, 2.0, 0.54], ["Si", -1.28, 1.13, 1.22], ["Si", 0.34, -1.67, 1.22], ["Si", 1.81, -0.75, -1.38], ["Si", 0.25, 1.95, -1.38], ["Si", 1.8, 1.04, 1.21], ["C", -1.34, -2.56, -1.94], ["C", -2.89, 0.12, -1.94], ["C", 0.22, -3.43, 0.57], ["C", -2.86, 1.91, 0.57], ["C", 0.25, -1.66, 3.1], ["Si", -2.93, -1.69, 0.97], ["C", -1.31, 1.04, 3.1]]}}}, "notes": {"on all the methods": ["Charges from +3 to −3 were calculated, in a supercell of 96 atoms whose images lie 10.1 Å apart. There, at one mean-value k-point, away from Γ, VASP relaxed 154 defect structures with PBEsol, and then, with r²SCAN, the best at each charge that the defect held. A relaxation stops, often at its first step in the second functional, once it is predicted to gain under 4 meV more in the first or 8 meV in the second (16 after its first step), and that gain is counted. One that runs out of steps may have up to 50 meV left. The size correction (after Kumagai and Oba) uses a static permittivity of 9.8 to 10.4 by axis. Of the structures in PBEsol, 60 began from random distortions on the reported site, at charges of +3, +2, +1, 0 and −1, and four of these came to no usable end. Where PBEsol left other forms near the best there, the lowest few were relaxed in r²SCAN too. Last, three in PBEsol began from the best structure of a nearby charge. That stage, with its finds carried to nearby charges, lowered the first supercell's own state by 0.07 eV at +3. Since the first supercell's size can decide between close structures, three more of them, at charges of +2 and 0, were relaxed in r²SCAN in a larger one too. No clearly lower state came of that. Each of two sites of C had its own search through the charges. The numbers here are for the site C1, on which the defect costs least in r²SCAN, to within 0.05 eV, at a charge of 0.", "The levels on the other site are only for information, and are from r²SCAN's energies in the first supercell, counted from HSE06's valence-band top. On C2 it costs 0.06 eV more in mid-gap, and has (+2/+1) at 0.51 eV; (+1/0) at 2.24 eV; (0/−1) at 2.88 eV.", "Only the nearest neighbours are listed, so longer bonds may be left out.", "An element's sites are numbered in the order in which the structure lists them.", "Every value leaves out spin–orbit coupling, which in r²SCAN hardly changes the host's gap.", "The host was relaxed with its symmetry kept. On a coarser k-mesh that both codes took, VASP's gap with the supercell's PAW files differs from our DFT code's in HSE06 by +0.004 eV (+0.1%), and in DD-RSH-CAM by +0.027 eV (+0.8%).", "DD-RSH-CAM's share of exact exchange comes from the electronic permittivity in r²SCAN, and wasn't made self-consistent. Fitted to the screening in the random-phase approximation on r²SCAN's bands, its inverse range is 1.45 Å⁻¹.", "The search can still miss a lower structure. In 91 settled defects of a random sample, twelve further random starting structures at each charge that they held lowered the least energy at some Fermi level by over 0.1 eV in 11, in r²SCAN's first supercell. The median of those falls was 0.4 eV (17% of the gap), and the largest 1.9 eV. Counting unstable charges too, 27 of 424 states fell by over 0.1 eV. This record's values include no such further random structures.", "At a charge of +3, the stage with random starts replaced the search's earlier state, for a gain of under 0.5 eV. That earlier state didn't go on to any larger supercell or hybrid, where it could be the lower. ", "To scale any error here, 0.1 eV is 3.2% of this crystal's gap in HSE06. The tests and other runs of ours that the methods' notes cite mostly used earlier builds of the programs."], "on r²SCAN": ["Aligned by the mean electrostatic potential, HSE06's valence-band top lies 0.48 eV below r²SCAN's, and its conduction-band bottom 0.05 eV above r²SCAN's, whose gap is 2.61 eV with the supercell's settings. Unless it is said below, a deep level stays put while those edges move, so its depth changes by that edge's shift.", "With r²SCAN, VASP also relaxed the states that are stable or nearly so in a larger supercell, of 184 atoms whose images lie 13.0 Å apart, and corrected them likewise. That changed their energies by −0.06 eV at +3, −0.05 eV at +2, −0.02 eV at +1, +0.03 eV at 0 and +0.03 eV at −1. The results include those changes, while the structures and the relaxation that follows a capture are the first cell's. Any other charge takes the change of the nearest one that was repeated. Counting from the valence-band top, the first cell alone gave (+2/+1) at 0.49 eV; (+1/0) at 2.33 eV; (0/−1) at 2.60 eV.", "At a charge of −1, it has 3 C at 2.05 to 2.09 Å and 6 Si at 2.09 to 2.41 Å, where C had 4 Si at 1.89 Å (of which 1 Si is now 3.52 Å away), and lies 1.6 Å off the site. At a charge of 0, with one unpaired electron and 49% of the atoms' spin on one Si, it has 3 C at 2.08 Å and 6 Si at 2.09 to 2.42 Å, where C had 4 Si at 1.89 Å (of which 1 Si is now 3.59 Å away), and lies 1.6 Å off the site. At a charge of +1, it has 3 Si at 2.07 Å and 3 C at 2.21 Å, where C had 4 Si at 1.89 Å (of which 1 Si is now 3.02 Å away), and lies 1.2 Å off the site. At a charge of +2, with one unpaired electron and 83% of the atoms' spin on one Co, it has 3 C at 2.10 to 2.14 Å and 3 Si at 2.14 Å, where C had 4 Si at 1.89 Å (of which 1 Si is now 3.38 Å away), and lies 1.4 Å off the site.", "Of that relaxation, 0.10 eV is the correction for the cell's size, mostly for the ions' polarisation beyond it. The motion and its forces are only those within the cell. By the forces that set off that motion, the phonons' mean energy is 55 meV, and so the Huang–Rhys factor is 11. That makes the band 0.44 eV wide at half its height in the cold, and 0.49 eV at 300 K. The two states' parabolas cross 1.2 eV up, which is the classical barrier to capture without light. Any error in HSE06's gap passes into these energies. Stiff modes rule the phonons' mean energy, so the Huang–Rhys factor is a lower bound. This isn't the light of a transition within Co's own d or f shells, which wasn't calculated. In our tests of an earlier version of this method in GaN, emission peaks were 0.15 to 0.9 eV too low, or 4 to 26% of its gap.", "Where Co has a partly filled d or f shell, its levels are less sure, since r²SCAN misplaces such a shell.", "With the Fermi level at the valence-band top, the formation energy is 15.91 eV at a charge of −3. By these runs that charge is never stable, and in a larger cell the defect may not keep it.", "The size correction reaches 1.8 eV in the first supercell, so the energy at a charge of +3 is less sure. The charge 0 is stable by only 0.11 eV, which is within this method's error, so it may not be stable at all. HSE06 often makes so wide a gap too narrow, by a few tenths of an eV or, in the widest, by over 2 eV, so levels may lie further from one edge or both than is given, and one just inside the true gap may be missed. The edges' error also passes into the formation energies of charged states, and of those with a shallow or localised carrier.", "The chemical potentials rest on energies at 0 K in r²SCAN, by our DFT code, of the elements, the host and any competing phases, each relaxed within its symmetry and searched for lower magnetic states in small cells. Those phases were picked from lists of known and predicted crystals by earlier calculations and learned potentials' estimates, so one may have been missed. Unmeasured cells that seem to be only the host with a little of the guest weren't counted.", "The formation energy depends only on the difference between the two chemical potentials, and other pairs may give the same."], "on HSE06": ["Our DFT code then relaxed the perfect cell and eleven of the defect's structures in HSE06, on the same lattice. The perfect cell's atoms hardly moved. The valence-band top and the gap of 3.14 eV are HSE06's by our DFT code for the crystal's own cell, whose atoms were relaxed likewise, but on a k-mesh and with its symmetry kept. That hardly changed the gap.", "At each structure's end our DFT code searched for a lower electronic state, with the net spin free. The atoms were held in that search, so it can miss a state that is lower only once they have moved. For the states that count it found none more than 0.03 eV lower.", "At a charge of +2 the defect was also relaxed from the structure and spin that it has in DD-RSH-CAM, which gave no clearly lower state that it holds tightly. At a charge of +1 the defect was also relaxed from the structure and spin that it has in DD-RSH-CAM, which gave no clearly lower state that it holds tightly. At a charge of −1 the defect was also relaxed from the structure and spin that it has in DD-RSH-CAM, which gave no clearly lower state that it holds tightly.", "With r²SCAN, VASP also relaxed the states that are stable or nearly so in a larger supercell, of 184 atoms whose images lie 13.0 Å apart, and corrected them likewise. That changed their energies by −0.06 eV at +3, −0.05 eV at +2, −0.02 eV at +1, +0.03 eV at 0 and +0.03 eV at −1. HSE06 wasn't run in that cell, and its energies at those charges are given the same changes. Any other charge takes the change of the nearest one that was repeated.", "As the Fermi level rises through the gap, the defect's charge goes from +2 to +1, then 0, then −1. (+2/+1) lies 0.75 eV above the valence-band top and 2.39 eV below the conduction-band bottom. (+1/0) lies 2.28 eV above the valence-band top and 0.85 eV below the conduction-band bottom. (0/−1) lies 2.49 eV above the valence-band top and 0.65 eV below the conduction-band bottom.", "At a charge of −1, it has 3 C at 2.04 to 2.09 Å and 6 Si at 2.09 to 2.42 Å, where C had 4 Si at 1.89 Å (of which 1 Si is now 3.51 Å away), and lies 1.6 Å off the site. At a charge of 0, with one unpaired electron and 37% of the atoms' spin on one Si, it has 3 C at 2.07 Å and 6 Si at 2.08 to 2.42 Å, where C had 4 Si at 1.89 Å (of which 1 Si is now 3.57 Å away), and lies 1.6 Å off the site. At a charge of +1, it has 3 Si at 2.07 Å and 3 C at 2.19 Å, where C had 4 Si at 1.89 Å (of which 1 Si is now 3.01 Å away), and lies 1.2 Å off the site. At a charge of +2, with one unpaired electron and 84% of the atoms' spin on one Co, it has 3 C at 2.08 to 2.14 Å and 3 Si at 2.15 Å, where C had 4 Si at 1.89 Å (of which 1 Si is now 3.35 Å away), and lies 1.4 Å off the site.", "The defect's own relaxation in HSE06 gained 0.03 eV at +3, 0.01 eV at +2, 0.01 eV at +1, 0.01 eV at 0, 0.01 eV at −1, 0.01 eV at −2 and 0.03 eV at −3.", "At a charge of 0 the defect can capture a hole from the valence-band top, which frees 2.28 eV. The atoms then move, by 3.5 amu^½ Å in mass-weighted distance, and give 0.58 eV to phonons, so the emission peaks at 1.70 eV. Of that relaxation, 0.10 eV is the correction for the cell's size, mostly for the ions' polarisation beyond it. The motion and its forces are only those within the cell. By the forces that set off that motion, the phonons' mean energy is 59 meV, and so the Huang–Rhys factor is 9.9. That makes the band 0.43 eV wide at half its height in the cold, and 0.48 eV at 300 K. The two states' parabolas cross 1.3 eV up, which is the classical barrier to capture without light. Any error in HSE06's gap passes into these energies. Stiff modes rule the phonons' mean energy, so the Huang–Rhys factor is a lower bound. This isn't the light of a transition within Co's own d or f shells, which wasn't calculated. This hybrid's light, as it's calculated here, wasn't checked against measurement.", "Where Co has a partly filled d or f shell, its levels are less sure, since its starting structures and spins come from semilocal functionals, and a hybrid too can misplace such a shell.", "The charge 0 is stable by only 0.11 eV, which is within this method's error, so it may not be stable at all. HSE06 often makes so wide a gap too narrow, by a few tenths of an eV or, in the widest, by over 2 eV, so levels may lie further from one edge or both than is given, and one just inside the true gap may be missed."], "on DD-RSH-CAM": ["Our DFT code then relaxed the perfect cell and eleven of the defect's structures in DD-RSH-CAM, on the same lattice. The perfect cell's atoms hardly moved. The valence-band top and the gap of 3.34 eV are DD-RSH-CAM's by our DFT code for the crystal's own cell, whose atoms were relaxed likewise, but on a k-mesh and with its symmetry kept. That hardly changed the gap. DD-RSH-CAM's share of exact exchange falls from 100% at short range to 15% at long range, which is the inverse of the crystal's electronic permittivity, and is half way between at 0.3 Å.", "At each structure's end our DFT code searched for a lower electronic state, with the net spin free. The atoms were held in that search, so it can miss a state that is lower only once they have moved. At a charge of +1 the state that counts is that search's, with opposed moments and no net spin, and lies 0.39 eV below the state with no net spin from which the search began, which is part of its gain on relaxing. At a charge of −1 the state that counts is that search's, with opposed moments and no net spin, and lies 0.14 eV below the state with no net spin from which the search began, which is part of its gain on relaxing. At a charge of −3 the state that counts is that search's, with opposed moments and no net spin, and lies 0.20 eV below the state with no net spin from which the search began, which is part of its gain on relaxing.", "At a charge of +2 the defect was also relaxed from the structure and spin that it has in HSE06, which gave no clearly lower state that it holds tightly. At a charge of +1 the defect was also relaxed from the structure and spin that it has in HSE06, which gave no clearly lower state that it holds tightly. At a charge of −1 the defect was also relaxed from the structure and spin that it has in HSE06, which gave no clearly lower state that it holds tightly.", "With r²SCAN, VASP also relaxed the states that are stable or nearly so in a larger supercell, of 184 atoms whose images lie 13.0 Å apart, and corrected them likewise. That changed their energies by −0.06 eV at +3, −0.05 eV at +2, −0.02 eV at +1, +0.03 eV at 0 and +0.03 eV at −1. DD-RSH-CAM wasn't run in that cell, and its energies at those charges are given the same changes. Any other charge takes the change of the nearest one that was repeated.", "That puts (+2/+1) 2.62 eV, (+1/0) 0.76 eV and (0/−1) 0.54 eV below HSE06's conduction-band bottom.", "At a charge of −1, it has 3 C at 2.05 to 2.11 Å and 6 Si at 2.10 to 2.47 Å, where C had 4 Si at 1.89 Å (of which 1 Si is now 3.47 Å away), and lies 1.6 Å off the site. At a charge of 0, with one unpaired electron and 33% of the atoms' spin on one Co, it has 3 C at 2.09 Å and 6 Si at 2.10 to 2.47 Å, where C had 4 Si at 1.89 Å (of which 1 Si is now 3.47 Å away), and lies 1.5 Å off the site. At a charge of +1, it has 3 Si at 2.10 Å and 3 C at 2.23 Å, where C had 4 Si at 1.89 Å (of which 1 Si is now 2.91 Å away), and lies 1.1 Å off the site. At a charge of +2, with one unpaired electron and 72% of the atoms' spin on one Co, it has 3 Si at 2.16 Å and 3 C at 2.16 to 2.24 Å, where C had 4 Si at 1.89 Å (of which 1 Si is now 3.06 Å away), and lies 1.2 Å off the site. At a charge of +3, with two unpaired electrons and 87% of the atoms' spin on one Co, it has 3 C at 2.05 to 2.11 Å and 3 Si at 2.24 Å, where C had 4 Si at 1.89 Å (of which 1 Si is now 3.45 Å away), and lies 1.4 Å off the site.", "The defect's own relaxation in DD-RSH-CAM gained 0.11 eV at +3, 0.09 eV at +2, 0.41 eV at +1, 0.05 eV at 0, 0.18 eV at −1, 0.08 eV at −2 and 0.26 eV at −3.", "Of that relaxation, 0.10 eV is the correction for the cell's size, mostly for the ions' polarisation beyond it. The motion and its forces are only those within the cell. By the forces that set off that motion, the phonons' mean energy is 68 meV, and so the Huang–Rhys factor is 6.6. That makes the band 0.41 eV wide at half its height in the cold, and 0.44 eV at 300 K. The two states' parabolas cross 0.99 eV up, which is the classical barrier to capture without light. Any error in DD-RSH-CAM's gap passes into these energies. Stiff modes rule the phonons' mean energy, so the Huang–Rhys factor is a lower bound. This isn't the light of a transition within Co's own d or f shells, which wasn't calculated. This hybrid's light, as it's calculated here, wasn't checked against measurement.", "Where Co has a partly filled d or f shell, its levels are less sure, since its starting structures and spins come from semilocal functionals, and a hybrid too can misplace such a shell.", "The charge 0 is stable by only 0.06 eV, which is within this method's error, so it may not be stable at all.", "No charge more positive than +3 was calculated, though it may reach one, so a level may be missing, and the formation energy too high."]}, "run_times": ["HSE06 single point, with a search for lower states, in our DFT code (96 atoms): 147 s on 8 vCPUs (AMD EPYC).", "HSE06 relaxation, with a search for lower states, in our DFT code (96 atoms): 65 s on 8 vCPUs (AMD EPYC).", "HSE06 band edges of the host in our DFT code, 2 runs (8 atoms): 6 to 9 s each on 16 vCPUs (AMD EPYC).", "HSE06 relaxation of the host's own cell in our DFT code (8 atoms): 11 s on 8 vCPUs (AMD EPYC).", "HSE06 relaxation, with a search for lower states, in our DFT code, 11 runs (96 atoms): 13 to 23 s each on one H200.", "DD-RSH-CAM single point, with a search for lower states, in our DFT code (96 atoms): 237 s on 8 vCPUs (AMD EPYC).", "DD-RSH-CAM relaxation, with a search for lower states, in our DFT code (96 atoms): 75 s on 8 vCPUs (AMD EPYC).", "DD-RSH-CAM band edges of the host in our DFT code, 2 runs (8 atoms): 7 to 9 s each on 16 vCPUs (AMD EPYC).", "DD-RSH-CAM relaxation of the host's own cell in our DFT code (8 atoms): 19 s on 8 vCPUs (AMD EPYC).", "DD-RSH-CAM relaxation, with a search for lower states, in our DFT code, 11 runs (96 atoms): 30 to 47 s each on one H200.", "HSE06 single point, with a search for lower states, in our DFT code (96 atoms): 9 s on one H200.", "DD-RSH-CAM single point, with a search for lower states, in our DFT code (96 atoms): 25 s on one H200.", "HSE06 single point of a reference in our DFT code, 2 runs (2 to 4 atoms): 16 to 239 s each on 8 vCPUs (AMD EPYC).", "r²SCAN single point, with a search for lower states, in our DFT code, 5 runs (96 atoms): 34 to 135 s each on 8 vCPUs (AMD EPYC, Intel Xeon).", "r²SCAN single point of a reference in our DFT code, 2 runs (2 to 4 atoms): 4 to 28 s each on 8 vCPUs (AMD EPYC).", "G₀W₀ of the host in our DFT code (8 atoms): 16 s on 16 vCPUs (AMD EPYC).", "G₀W₀ of a doped supercell in our DFT code, 2 runs (96 atoms): 45 s each on 16 vCPUs (AMD EPYC)."]}